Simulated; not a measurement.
{"material": "amorphous Ta₆₁Al₁₉Nb₁₂Si₈ oxide", "family": "optical oxide films and glasses", "design": {"base": "Ta", "second": "Si", "second_percent": 8, "third": "Nb", "third_percent": 12, "fourth": "Al", "fourth_percent": 19}, "nominal_atomic_percent": {"Al": 5.81, "Nb": 3.67, "O": 69.42, "Si": 2.45, "Ta": 18.65}, "method": "The learned potential PET-MAD-S 1.6 cooled 6 melts of about 99 atoms (starting temperature 4000 to 4400 K) at 89 to 97 K/ps, with its pressure corrected to DFT's, to 45% of their starting temperature, and then to 300 K in a few ps. r²SCAN+rVV10 then relaxed each glass's atoms and volume at 0 K. Springs kept the hot anions from pairing. So fast a quench leaves more disorder than a real glass has, and the composition may really crystallise or unmix. VASP then calculated the cells in r²SCAN+rVV10 at one k-point, without spin. A cell counts as relaxed if no force is over 0.15 eV/Å. A learned potential proposes how the ions follow a strain or a field, and directions in which it slides are pinned. That can leave one cell's modulus a fifth too high. The moduli are Voigt's averages, an upper bound. Neighbours are counted within 1.32 times the cation's usual distance to its three nearest anions, and their means are over the cations. The mean bond length averages each kind of bond's median. The formation energy is from the elements' crystals and molecules, whose runs had their own cutoff and k-meshes, with no correction. The electrons' responses are plain r²SCAN's. The spectrum is of independent electrons on a finer mesh, with the empty bands raised by HSE06's shift. Tauc's line is fitted where α is 30,000 to 200,000 per cm, and no gap is given where it ends well below the cells' lowest transitions. The index is at 633 nm, from ε∞ in a finite field, with that spectrum's dispersion.", "check_against_measurements": {"summary": "Against measurements on dense films and bulk glasses of oxides and oxynitrides, this method's mean error, and its root-mean-square error in a change, were: density 1% low and 5% (45 cases); Young's modulus 18% low and 21% (29 cases); index 1% high and 3% (34 cases); dielectric constant κ 3% low and 37% (76 cases); Tauc gap 13% low and 23% (31 cases, and 1 with no value). Over amorphous materials of all sorts, they were 1% high and 2% for 50 bond lengths, and 1% high and 13% for 53 coordination numbers. No formation energy or thermal conductivity was compared.", "properties": {"density": {"bar": "met", "least_change_taken_as_resolved": "12%"}, "Young's modulus": {"bar": "missed, with an error in a change of 21% (23% among films), against a bar of 11% and 64% for predicting no change", "least_change_taken_as_resolved": "26%"}, "refractive index": {"bar": "missed, with an error in a change of 4.1% among films, against a bar of 3.5% and 19% for predicting no change", "least_change_taken_as_resolved": "7%"}, "dielectric constant κ": {"bar": "missed, with an error in a change of 37% (45% among films), against a bar of 15% and 90% for predicting no change", "least_change_taken_as_resolved": "57%"}, "Tauc gap": {"bar": "missed, with an error in a change of 23%, against a bar of 9% and 39% for predicting no change", "least_change_taken_as_resolved": "26%"}, "mean bond length": {"bar": "missed, with an error in a change of 2.7% among films, against a bar of 2% and 22% for predicting no change", "least_change_taken_as_resolved": "4%"}, "mean coordination number": {"bar": "missed, with an error in a change of 13% (15% among films), against a bar of 10% and 69% for predicting no change", "least_change_taken_as_resolved": "17%"}}}, "density_g_per_cm3": {"mean": 6.108, "standard_error": 0.163, "cells": 6}, "youngs_modulus_gpa": {"mean": 83.717, "standard_error": 6.08, "cells": 6}, "refractive_index": {"mean": 1.971, "standard_error": 0.034, "cells": 4}, "static_dielectric_constant": {"mean": 13.851, "standard_error": 0.614, "cells": 4}, "tauc_gap_ev": {"mean": 4.576, "standard_error": 0.079, "cells": 4}, "mean_coordination": {"mean": 5.192, "standard_error": 0.085, "cells": 6}, "mean_bond_length_angstrom": {"mean": 1.903, "standard_error": 0.008, "cells": 6}, "formation_energy_ev_per_atom": {"mean": -3.009, "standard_error": 0.005, "cells": 6}, "reuss_lower_bound_on_youngs_modulus_gpa": 66.521, "neighbours": {"Al": {"O": {"number": 4.457, "median_distance_angstrom": 1.79}}, "Nb": {"O": {"number": 5.545, "median_distance_angstrom": 1.96}}, "O": {"Al": {"number": 0.378, "median_distance_angstrom": 1.79}, "Nb": {"number": 0.295, "median_distance_angstrom": 1.96}, "Si": {"number": 0.136, "median_distance_angstrom": 1.629}, "Ta": {"number": 1.479, "median_distance_angstrom": 1.946}}, "Si": {"O": {"number": 4.0, "median_distance_angstrom": 1.629}}, "Ta": {"O": {"number": 5.505, "median_distance_angstrom": 1.946}}}, "spectrum": {"note": "Near and below the gap it includes the defect states that so fast a quench leaves.", "photon_energy_ev": [3.6, 4.1, 4.6, 5.1, 5.6, 6.1, 6.6, 7.1, 7.6], "epsilon_2": [0.0, 0.0, 0.017, 0.543, 1.853, 3.304, 4.236, 4.507, 4.274]}, "notes_on_the_results": {"remarks": ["HSE06's highest filled and lowest empty levels at Γ, which may be a defect's, lie 4.93, 4.57, 4.54, 4.51 eV apart in the cells. It puts the six levels on each side of the gap 1.09 eV further apart, on average, than r²SCAN does.", "Tauc's line is fitted to the cells' mean r²SCAN spectrum of independent electrons, raised by that much, where α is 30,000 to 200,000 cm⁻¹. α first reaches 10,000 cm⁻¹ at 4.80 eV and 100,000 cm⁻¹ at 5.30 eV.", "The cells' own indices are 1.879, 1.955, 2.019, 2.027, and those cells' mean density is 5.978 g/cm³."]}, "run_times": ["melt and quench on the learned potential PET-MAD-S 1.6 (with VASP's single points, to correct its pressure), 6 runs (98 to 101 atoms): 5,911 to 6,876 s each on 4 vCPUs (Intel Xeon).", "r²SCAN+rVV10 relaxation in VASP, 6 runs (98 to 101 atoms): 405 to 1,958 s each on 16 vCPUs (AMD EPYC, Intel Xeon).", "r²SCAN response to a field in VASP, 4 runs (98 to 101 atoms): 1,965 to 2,345 s each on 16 vCPUs (AMD EPYC, Intel Xeon).", "r²SCAN+rVV10 force constants in VASP, 4 runs (98 to 101 atoms): 580 to 1,110 s each on 16 vCPUs (AMD EPYC, Intel Xeon).", "r²SCAN+rVV10 elastic constants in VASP, 6 runs (98 to 101 atoms): 863 to 1,711 s each on 16 vCPUs (AMD EPYC, Intel Xeon).", "HSE06 levels in VASP, 4 runs (98 to 101 atoms): 237 to 411 s each on 16 vCPUs (AMD EPYC).", "r²SCAN optical spectrum in VASP, 4 runs (98 to 101 atoms): 553 to 1,627 s each on 16 vCPUs (AMD EPYC, Intel Xeon)."]}